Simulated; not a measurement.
{"formula": "Ni2HfAl", "space_group": "Fm-3m", "property": "relaxed structure and ground state", "method": {"name": "r²SCAN", "program": "dft", "spin_orbit_shift_from": {"band gap": "r²SCAN+SOC", "formation energy": "r²SCAN+SOC"}, "in_general": "The crystal is relaxed with density functional theory in a plane-wave PAW code, using r²SCAN, a meta-GGA functional, with spin. DFT starts from a learned potential's guess (PET-MAD or PET-OMat) where that lies near the starting structure, and from the starting structure too where the guess goes far. A few collinear magnetic orders are tried wherever a moment survives, and the relaxation keeps the starting symmetry unless such an order lowers it. All this is at 0 K, for perfectly ordered crystals, without zero-point energy, spin–orbit coupling, a Hubbard U or long-range dispersion forces.", "caveats": ["In tests, the formation energies of hafnium's oxides and nitrides differed by up to 0.07 eV per atom between programs that used the same functional."]}, "values": {"volume_Å3_per_atom": 13.79, "density_g_per_cm3": 9.72, "formation_energy_eV_per_atom": -0.636, "cohesive_energy_eV_per_atom": 5.45, "band_gap_eV": 0.0, "formation_energy_with_spin_orbit_eV_per_atom": -0.639, "band_gap_with_spin_orbit_eV": 0.0, "magnetic_order": "none"}, "structure": {"cell": {"a": 6.042}, "sites": [["Ni", "8c", 0.25, 0.25, 0.25], ["Hf", "4a", 0, 0, 0], ["Al", "4b", 0.5, 0.5, 0.5]], "relaxed_in": "r²SCAN", "starting_structure": "a calculated one from the Materials Project", "before_relaxation": {"space_group": "Fm-3m", "cell": {"a": 6.03}, "sites": [["Ni", "8c", 0.25, 0.25, 0.25], ["Hf", "4a", 0, 0, 0], ["Al", "4b", 0.5, 0.5, 0.5]]}}, "notes_on_the_results": {"notes": ["Relaxed Ni₂HfAl: space group Fm-3m, 4 atoms in the primitive cell, 13.79 Å³ per atom, 9.72 g/cm³", "Neighbours: Ni has 4 Hf at 2.62 Å, 4 Al at 2.62 Å and 6 Ni at 3.02 Å. Hf has 8 Ni at 2.62 Å and 6 Al at 3.02 Å. Al has 8 Ni at 2.62 Å and 6 Hf at 3.02 Å.", "Formation energy: −0.636 eV per atom, from ferromagnetic fcc Ni (space group Fm-3m), hcp Hf (space group P6_3/mmc) and fcc Al (space group Fm-3m).", "Cohesive energy: 5.45 eV per atom, from free atoms. The elements' own are Ni 4.65, Hf 6.36, Al 3.59. The calculated values leave out spin–orbit coupling, which lowers the cohesive energy of this crystal by 0.12 eV per atom, to 5.33. That estimate combines the change in its formation energy with those in the elements' own cohesive energies.", "Magnetism: no moments. No lower state came from starting with parallel or opposed spins.", "Band gap (r²SCAN): none, so it is a metal. The density of states at the Fermi level, averaged over about 0.1 eV, is 0.67 per eV per atom.", "In r²SCAN it is a metal with spin–orbit coupling and without it. The coupling lowers the density of states at the Fermi level by 0.01 per eV per atom, to 0.66.", "In r²SCAN the coupling lowers the formation energy by 0.003 eV per atom, to −0.639."]}, "run_times": {"this_calculation": ["r²SCAN single point, 15 runs: from 3 s (4 atoms, 6×6×6 k-mesh, spin-polarised) to 17 s (8 atoms, 256 k-points, spin-polarised, light settings) on 4 vCPUs, summing to 1.8 min.", "r²SCAN relaxation, 2 runs (4 atoms): 4 s (9×9×9 k-mesh, 3 steps) and 7 s (16×16×16 k-mesh, 4 steps) on 4 vCPUs.", "r²SCAN single point with band energies (4 atoms, 9×9×9 k-mesh, bands at 132 k-points): 6 s on 4 vCPUs (Intel Xeon 6975P-C).", "r²SCAN single point with density of states (4 atoms, 14×14×14 k-mesh): 5 s on 4 vCPUs (AMD EPYC 9R45).", "r²SCAN+SOC single point with density of states (4 atoms, 14×14×14 k-mesh): 17 s on 4 vCPUs (Intel Xeon 6975P-C).", "Together these used 9.6 vCPU-minutes."]}}